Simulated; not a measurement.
{"formula": "TlV3S5", "space_group": "C2/m", "property": "band gap", "method": {"name": "HSE06, without phonons or spin–orbit coupling", "program": "dft", "known_error": "In our tests on 44 magnetic insulators of 3d metals, HSE06 missed the measured gap, mostly an edge of absorption, by 0.7 eV on average, and was usually too wide."}, "notes": ["The least direct gap is taken within one spin.", "Spin–orbit coupling, which is left out, may narrow this gap.", "In our tests on 202 insulators with thallium, it took 0.15 eV off the gap in the median, and up to 1.0.", "HSE06 can open a false gap in a magnetic chalcogenide, pnictide or intermetallic compound of V, Cr, Fe, Co or Ni that is really a metal, or make a real gap far too wide: in one of our tests three times the measured one.", "HSE06 with spin–orbit coupling isn't set up here for magnets.", "Coordinates of k are in the reciprocal axes of the conventional cell.", "The remaining notes are on the crystal's structure and ground state.", "r²SCAN can give a metal moments that are too large, or that the real one lacks, and can choose the wrong order.", "r²SCAN's large moments on V made several metals' volumes over 5% too large in our tests."], "caution": "Some of these results are doubtful; see the notes after them.", "structure": {"cell": {"a": 19.419, "b": 3.516, "c": 12.019, "beta": 122.69}, "sites": [["Tl", "4i", 0.2309, 0, 0.327], ["V", "2a", 0, 0, 0], ["V", "2c", 0, 0, 0.5], ["V", "4i", 0.3257, 0, 0.0967], ["V", "4i", 0.4887, 0, 0.7171], ["S", "4i", 0.0804, 0, 0.8928], ["S", "4i", 0.0935, 0, 0.4231], ["S", "4i", 0.2463, 0, 0.8706], ["S", "4i", 0.4171, 0, 0.3473], ["S", "4i", 0.4213, 0, 0.8385]], "relaxed_in": "r²SCAN", "starting_structure": "a guess, made by putting other elements into another crystal's structure, and relaxing or resizing it with learned potentials"}, "values": {"band_gap_eV": 1.1, "gap_type": "indirect, but nearly direct", "valence_top_at": "Γ", "conduction_bottom_at": "zone-boundary point k = (1, 0, 0)", "least_direct_gap_eV": 1.11, "least_direct_gap_at": "Γ", "band_gap_with_spin_orbit_eV": null}, "ground_state": {"method": "r²SCAN", "program": "dft", "energy_above_hull_meV_per_atom": 10, "band_gap_eV": 0.0, "band_gap_with_spin_orbit_eV": 0.0, "magnetic_order": "ferrimagnetic", "kind_of_order_is_decided_in_this_method": false}, "notes_on_the_results": {"notes": ["Both edges belong to the majority spin.", "HSE06's state is the lower of two that were found with the d or f orbitals filled differently, by 8 meV per atom.", "The structure was relaxed as a metal's, since r²SCAN leaves it no gap.", "The remaining notes are on the crystal's structure and ground state.", "The magnetic order is undecided, since the lowest states are too close to rank with confidence.", "The ground state's bands, in r²SCAN, touch or overlap only slightly, and that functional can close a real gap."]}, "run_times": {"this_property": ["HSE06 single point with band energies (18 atoms, 48 k-points, bands at 12 k-points, spin-polarised): 2.8 min on 16 vCPUs (Intel Xeon).", "HSE06 single point with band energies (18 atoms, 48 k-points, bands at 12 k-points, spin-polarised): 3.2 min on 32 vCPUs (Intel Xeon).", "PBEsol+U single point, 6 runs (18 atoms, 12 k-points, spin-polarised): 16 to 35 s each on 4 vCPUs (Intel Xeon), summing to 2.5 min.", "PBEsol+U search for the lowest filling of the orbitals (18 atoms, 12 k-points, spin-polarised, light settings): 8.7 min on 4 vCPUs (Intel Xeon).", "Together these used 3.2 vCPU-hours."]}}